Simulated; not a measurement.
{"formula": "LaCrUO6", "space_group": "P-31c", "property": "Bader charges", "method": {"name": "r²SCAN+U (U = 1 eV on Cr and 1 eV on uranium), with Bader's analysis of the density", "program": "our DFT code", "known_error": "In our tests on over 100 crystals, our DFT code's and VASP's mean charges of an element differed by 0.01 e in the median, and by about 0.3 e at most, in perchlorates, where our DFT code's match a calculation with all the electrons."}, "notes": ["A Bader charge is not an oxidation state: in a salt it's usually smaller, and in an alloy it also counts how the atoms share the space.", "Our own script averages the atoms' charges, and gives any maximum of the density on a bond between two like atoms of a non-metal or metalloid to those atoms.", "The values leave out spin–orbit coupling.", "The remaining notes are on the crystal's structure and ground state.", "In our tests on oxides, the gap in r²SCAN with a U missed measured ones by 0.5 eV on average, and was about as often too wide as too narrow.", "With spin–orbit coupling a gap in r²SCAN+U is usually too narrow, so it needn't be nearer the real one than the gap without.", "r²SCAN+U can choose the wrong magnetic order, or give one to a crystal that really has none."], "caution": "The crystal's structure or ground state is in some doubt; see the notes after the results.", "structure": {"cell": {"a": 5.368, "c": 10.394}, "sites": [["La", "2b", 0, 0, 0], ["Cr", "2c", "1/3", "2/3", 0.25], ["U", "2d", "2/3", "1/3", 0.25], ["O", "12i", 0.0121, 0.3681, 0.144]], "relaxed_in": "r²SCAN+U (U = 1 eV on Cr and 1 eV on uranium)", "starting_structure": "a calculated one from the Alexandria database"}, "values": {"mean_charges_e": {"La": 2.28, "Cr": 1.87, "U": 2.98, "O": -1.19}, "mean_basin_volumes_Å3": {"La": 19.4, "Cr": 7.8, "U": 14.3, "O": 14.7}}, "ground_state": {"method": "r²SCAN+U", "program": "our DFT code", "energy_above_hull_meV_per_atom": 29, "magnetic_order": "antiferromagnetic", "kind_of_order_is_decided_in_this_method": false}, "notes_on_the_results": {"notes": ["The remaining notes are on the crystal's structure and ground state.", "The magnetic order is undecided, since the lowest states are too close to rank with confidence.", "The gap depends on the order: in r²SCAN+U and on the same k-points, another state, with a net moment of 3.0 μB per formula unit, has a gap that is 0.22 eV narrower."]}, "run_times": {"this_property": ["Our DFT code, r²SCAN+U single point with Bader charges (18 atoms, 196 k-points, spin-polarised): 18 s on 16 vCPUs (AMD EPYC)."]}}